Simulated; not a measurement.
{"series": "3 layers of GaS", "what_changes": "the stacking", "about": "These values are gathered from the members' own records, and the series may have further members that aren't given here. A pair of members is compared in the methods that have both. The methods disagree on it if two put it in opposite orders, each by more than any stated margin, and it's otherwise too close to tell if one is within that margin. Signs are counted likewise. A percentage is null where the mean size is within the margin. Agreement between methods doesn't show that they're right.", "quantities": [{"quantity": "the potential's step, in mV", "methods_and_checks": ["Plane-wave PAW DFT in VASP, for free-standing layers with static nuclei, each in its method's own structure. Any values in HSE06 or the RPA are instead single points on the r²SCAN+rVV10 structures. Each layer's type of structure is assumed, and it may never have been made in that form. A stacking's letters are its planes' sites from the bottom, with capitals for the anions and a space between layers. A step is the electrostatic potential in the vacuum above less that below. r²SCAN+rVV10's steps are 10% off measured ones in bilayers and 20% in thicker stacks, for BN and dichalcogenides. It puts MoS₂'s above those of WS₂, MoSe₂ and WSe₂, where the one study of all four puts it lowest. Binding energies and gaps weren't checked against measurements. "], "members": [{"member": "AbbA BaaB AbbA", "r²SCAN+rVV10": 0.0, "LDA": 0.0, "HSE06-D3(BJ)": 0.0}, {"member": "AbbA BccB AbbA", "r²SCAN+rVV10": 0.0, "LDA": 0.0, "HSE06-D3(BJ)": 0.0}, {"member": "AbbA BccB CaaC", "r²SCAN+rVV10": -20.2, "LDA": -46.3, "HSE06-D3(BJ)": -13.6}, {"member": "AbbA BccB CbbC", "r²SCAN+rVV10": -10.3, "LDA": -23.9, "HSE06-D3(BJ)": -7.0}, {"member": "AbbA CaaC AbbA", "r²SCAN+rVV10": 0.0, "LDA": 0.0, "HSE06-D3(BJ)": 0.0}, {"member": "AbbA CaaC AccA", "r²SCAN+rVV10": 10.3, "LDA": 23.2, "HSE06-D3(BJ)": 7.0}], "agreement": {"margin": 2.0, "all methods": {"on_each_member's_sign": {"agree": 3, "disagree": 0, "too_close_to_tell": 3}, "on_each_pair's_order": {"agree": 12, "disagree": 0, "too_close_to_tell": 3}}, "LDA against r²SCAN+rVV10": {"on_each_member's_sign": {"agree": 3, "disagree": 0, "too_close_to_tell": 3}, "on_each_pair's_order": {"agree": 12, "disagree": 0, "too_close_to_tell": 3}, "mean_difference": -4.47, "mean_absolute_difference_as_percent_of_the_mean_size": 128.9, "mean_absolute_difference_in_changes_between_members_as_percent_of_their_mean_size": 128.6}, "HSE06-D3(BJ) against r²SCAN+rVV10": {"on_each_member's_sign": {"agree": 3, "disagree": 0, "too_close_to_tell": 3}, "on_each_pair's_order": {"agree": 12, "disagree": 0, "too_close_to_tell": 3}, "mean_difference": 1.1, "mean_absolute_difference_as_percent_of_the_mean_size": 32.4, "mean_absolute_difference_in_changes_between_members_as_percent_of_their_mean_size": 32.4}}}, {"quantity": "the binding energy per interface, in meV/Å²"}, {"quantity": "the gap, in eV", "methods_and_checks": ["Plane-wave PAW DFT in VASP, for free-standing layers with static nuclei, each in its method's own structure. Any values in HSE06 or the RPA are instead single points on the r²SCAN+rVV10 structures. Each layer's type of structure is assumed, and it may never have been made in that form. A stacking's letters are its planes' sites from the bottom, with capitals for the anions and a space between layers. A step is the electrostatic potential in the vacuum above less that below. r²SCAN+rVV10's steps are 10% off measured ones in bilayers and 20% in thicker stacks, for BN and dichalcogenides. It puts MoS₂'s above those of WS₂, MoSe₂ and WSe₂, where the one study of all four puts it lowest. Binding energies and gaps weren't checked against measurements. "], "members": [{"member": "AbbA BaaB AbbA", "r²SCAN+rVV10": 2.169, "LDA": 1.736, "HSE06": 2.636}, {"member": "AbbA BccB AbbA", "r²SCAN+rVV10": 2.192, "LDA": 1.739, "HSE06": 2.669}, {"member": "AbbA BccB CaaC", "r²SCAN+rVV10": 2.183, "LDA": 1.722, "HSE06": 2.66}, {"member": "AbbA BccB CbbC", "r²SCAN+rVV10": 2.174, "LDA": 1.727, "HSE06": 2.645}, {"member": "AbbA CaaC AbbA", "r²SCAN+rVV10": 2.19, "LDA": 1.726, "HSE06": 2.667}, {"member": "AbbA CaaC AccA", "r²SCAN+rVV10": 2.176, "LDA": 1.725, "HSE06": 2.648}], "agreement": {"margin": 0.01, "all methods": {"on_each_member's_sign": {"agree": 6, "disagree": 0}, "on_each_pair's_order": {"agree": 0, "disagree": 6, "too_close_to_tell": 9}}, "LDA against r²SCAN+rVV10": {"on_each_member's_sign": {"agree": 6, "disagree": 0}, "on_each_pair's_order": {"agree": 2, "disagree": 1, "too_close_to_tell": 12}, "mean_difference": -0.451, "mean_absolute_difference_as_percent_of_the_mean_size": 20.7, "mean_absolute_difference_in_changes_between_members_as_percent_of_their_mean_size": 117.1}, "HSE06 against r²SCAN+rVV10": {"on_each_member's_sign": {"agree": 6, "disagree": 0}, "on_each_pair's_order": {"agree": 7, "disagree": 0, "too_close_to_tell": 8}, "mean_difference": 0.474, "mean_absolute_difference_as_percent_of_the_mean_size": 21.7, "mean_absolute_difference_in_changes_between_members_as_percent_of_their_mean_size": 42.9}}}]}